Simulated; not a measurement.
{"formula": "AuAsOS", "space_group": "P2_1", "property": "Mössbauer parameters", "of": {"nucleus": "197Au"}, "method": {"name": "r²SCAN", "program": "dft", "known_error": "Those of linear gold(I) were 11 to 38% too small, and those of square-planar gold(III) up to 1.9 mm/s off, most of all where the measured one is near zero."}, "notes": ["Spin–orbit coupling is left out, which can move the gradients at and beside Au. In our tests it moved some heavy elements' by next to nothing, and Bi's in Bi₂Se₃ by over half.", "The line was fitted to shifts from −1.47 to +2.45 mm/s, so one outside that range may be further off.", "The remaining notes are on the crystal's structure and ground state.", "In our tests on compounds of Rh, Ir, Pd, Pt or Au with oxygen or a halogen, the gap in r²SCAN was typically 30 to 50% narrower than HSE06's, which may itself be too wide.", "With spin–orbit coupling a gap in r²SCAN is usually too narrow, so it needn't be nearer the real one than the gap without."], "caution": "The crystal's structure or ground state is in some doubt; see the notes after the results.", "structure": {"cell": {"a": 6.607, "b": 4.559, "c": 12.325, "beta": 98.16}, "sites": [["Au", "2a", 0.0544, 0, 0.1866], ["Au", "2a", 0.3406, 0.2102, -0.0003], ["As", "2a", 0.0335, 0.7502, 0.5926], ["As", "2a", 0.452, 0.3899, 0.7046], ["O", "2a", 0.0804, -0.077, 0.466], ["O", "2a", 0.2971, 0.6286, 0.6151], ["S", "2a", 0.2229, 0.2003, 0.8141], ["S", "2a", 0.3598, 0.2465, 0.1874]], "relaxed_in": "r²SCAN", "starting_structure": "a calculated one from the Open Quantum Materials Database"}, "values": {"sites": {"Au1": {"isomer_shift_mm_per_s": null, "quadrupole_splitting_mm_per_s": -5.52, "Vzz_1e21_V_per_m2": -52.0, "asymmetry": 0.03, "Vzz_axis": "towards a neighbouring S"}, "Au2": {"isomer_shift_mm_per_s": null, "quadrupole_splitting_mm_per_s": -4.63, "Vzz_1e21_V_per_m2": -43.6, "asymmetry": 0.05, "Vzz_axis": "towards a neighbouring S"}}}, "ground_state": {"method": "r²SCAN", "program": "dft", "energy_above_hull_meV_per_atom": 65, "magnetic_order": "none"}, "notes_on_the_results": {"notes": ["The parameters are for atoms at rest. Velocities are for the γ ray of 77.3 keV. The splitting has the sign of eQVzz, for the ground level's tabulated quadrupole moment Q of +547 mb (Stone, IAEA, INDC(NDS)-0833, 2021). A site's number counts its element's sites in the structure's order.", "At Au1 the isomer shift comes out as +2.68 mm/s.", "At Au2 the isomer shift comes out as +1.72 mm/s.", "By Löwdin's projections in the DFT code, Au1's d orbitals hold 9.66 electrons, and dxy + dx²−y² − (dxz + dyz)/2 − dz² is +0.25, with z along the axis of Vzz; Au2's d orbitals hold 9.69 electrons, and dxy + dx²−y² − (dxz + dyz)/2 − dz² is +0.24, with z along the axis of Vzz. These counts move charge from anions to cations, so they compare only between sites with like neighbours, and to about 0.03 electron. A positive imbalance makes Vzz more positive, but uneven p orbitals, which aren't counted, often outweigh it.", "The isomer shift is against a source in Pt, from the density at the nucleus by a straight line that is fitted to the measured shifts of 12 sites. It misses those by nearly a fifth of their range, so the shift isn't given as a value.", "The remaining notes are on the crystal's structure and ground state.", "The crystal's relaxation moved far from the starting structure."]}, "run_times": {"this_property": ["r²SCAN single point with electric field gradients (16 atoms, 120 k-points): 78 s on 4 vCPUs (Intel Xeon).", "r²SCAN single point (16 atoms, 120 k-points): 18 s on 16 vCPUs (AMD EPYC).", "Together these used 10 vCPU-minutes."]}}